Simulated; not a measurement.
{"formula": "SeI2Cl", "space_group": "P1", "property": "electric field gradients and quadrupole couplings", "method": {"name": "r²SCAN+rVV10", "program": "dft", "known_error": "In our tests on 74 crystals, 83 quadrupole couplings of various elements lay typically 10% from the measured ones, and within 25% four times in five, though small ones can be far off."}, "notes": ["The gradients are for atoms at rest. Vzz is the tensor's principal value of largest size. A coupling is the size of eQVzz/h, for the isotope's tabulated quadrupole moment Q (Stone, IAEA, INDC(NDS)-0833, 2021). A site's number counts its element's sites in the structure's order.", "Spin–orbit coupling is left out, which can move the gradients at and beside I. In our tests it moved some heavy elements' by next to nothing, and Bi's in Bi₂Se₃ by over half.", "The remaining notes are on the crystal's structure and ground state.", "The gap of a halide in r²SCAN+rVV10 is typically 25 to 35% too narrow, by our tests.", "With spin–orbit coupling a gap in r²SCAN+rVV10 is usually too narrow, so it needn't be nearer the real one than the gap without."], "caution": "Some of these results are doubtful; see the notes after them.", "structure": {"cell": {"a": 6.32, "b": 5.882, "c": 9.121, "alpha": 76.21, "beta": 84.18, "gamma": 70.79}, "sites": [["Se", "1a", 0, 0, 0], ["Se", "1a", 0.3005, 0.6094, 1.0293], ["I", "1a", 0.2454, 0.0995, 0.3814], ["I", "1a", 0.3678, 0.5011, 0.7607], ["I", "1a", 0.53, 0.323, 0.4693], ["I", "1a", 0.648, 0.781, 1.0216], ["Cl", "1a", 0.002, 0.1083, 0.7497], ["Cl", "1a", 0.9914, 0.8651, 0.3004]], "relaxed_in": "r²SCAN+rVV10", "starting_structure": "a calculated one from the Alexandria database"}, "values": {"sites": {"Se1": {"Vzz_1e21_V_per_m2": -53.4, "asymmetry": 0.62}, "Se2": {"Vzz_1e21_V_per_m2": 28.8, "asymmetry": 0.78}, "I1": {"Vzz_1e21_V_per_m2": 159, "asymmetry": 0.08, "isotope": "127I", "quadrupole_coupling_size_MHz": 2644, "highest_NQR_line_MHz": 792}, "I2": {"Vzz_1e21_V_per_m2": 136, "asymmetry": 0.09, "isotope": "127I", "quadrupole_coupling_size_MHz": 2268, "highest_NQR_line_MHz": 679}, "I3": {"Vzz_1e21_V_per_m2": -71.2, "asymmetry": 0.97, "isotope": "127I", "quadrupole_coupling_size_MHz": 1185, "highest_NQR_line_MHz": 315}, "I4": {"Vzz_1e21_V_per_m2": 135, "asymmetry": 0.13, "isotope": "127I", "quadrupole_coupling_size_MHz": 2238, "highest_NQR_line_MHz": 669}, "Cl1": {"Vzz_1e21_V_per_m2": 30.3, "asymmetry": 0.17, "Vzz_axis": "towards a neighbouring Se", "isotope": "35Cl", "quadrupole_coupling_size_MHz": 59.9, "highest_NQR_line_MHz": 30.1}, "Cl2": {"Vzz_1e21_V_per_m2": -13.3, "asymmetry": 0.8, "Vzz_axis": "at 85° to its shortest bond (to Se)", "isotope": "35Cl", "quadrupole_coupling_size_MHz": 26.2, "highest_NQR_line_MHz": 14.5}}}, "ground_state": {"method": "r²SCAN+rVV10", "program": "dft", "energy_above_hull_meV_per_atom": 55, "magnetic_order": "none"}, "notes_on_the_results": {"notes": ["By Löwdin's projections, Cl1's p orbital along the axis of Vzz holds 1.39 electrons, and the two across it 1.94 each on average; Cl2's p orbital along the axis of Vzz holds 1.96 electrons, and the two across it 1.72 each on average. These counts move charge from anions to cations, so they compare only between sites with like neighbours, and to about 0.03 electron. In our tests such counts followed large changes of a gradient, but not always those of about 10%.", "Where the asymmetry is near 1, Vzz's sign and axis say little.", "The remaining notes are on the crystal's structure and ground state.", "The crystal's relaxation moved far from the starting structure."]}, "run_times": {"this_property": ["r²SCAN+rVV10 single point with electric field gradients (8 atoms, 140 k-points): 26 s on 16 vCPUs (Intel Xeon).", "r²SCAN+rVV10 single point (8 atoms, 140 k-points): 39 s on 16 vCPUs (Intel Xeon).", "Together these used 17 vCPU-minutes."]}}